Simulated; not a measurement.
{"formula": "VWSe2S2", "space_group": "P-6m2", "property": "quasiparticle band gap", "method": {"name": "G₀W₀ from HSE06, without phonons or spin–orbit coupling", "program": "VASP 6.6.1", "known_error": "In our tests on 15 magnetic insulators of 3d metals, G₀W₀ from HSE06 was within 0.45 eV of the measured gap, mostly an optical one, in five of divalent manganese, and 0.8 to 1.8 eV too wide in the others, but in one more, which r²SCAN leaves nearly without a gap, it was 1.1 eV too narrow."}, "notes": ["The remaining notes are on the crystal's structure and ground state.", "r²SCAN+rVV10 can choose the wrong magnetic order, or give one to a crystal that really has none."], "caution": "The crystal's structure or ground state is in some doubt; see the notes after the results.", "structure": {"cell": {"a": 3.238, "c": 12.707}, "sites": [["V", "1a", 0, 0, 0], ["W", "1d", "1/3", "2/3", 0.5], ["Se", "2h", "1/3", "2/3", 0.1265], ["S", "2g", 0, 0, 0.3788]], "relaxed_in": "r²SCAN+rVV10", "starting_structure": "a calculated one, made by putting other elements into a structure from the Materials Project or the Crystallography Open Database and relaxing it with the learned potential PET-OMat"}, "values": {"band_gap_eV": null}, "ground_state": {"method": "r²SCAN+rVV10", "program": "our DFT code", "energy_above_hull_meV_per_atom": 21, "band_gap_eV": 0.1, "band_gap_with_spin_orbit_eV": 0.09, "magnetic_order": "ferromagnetic", "kind_of_order_is_decided_in_this_method": false}, "notes_on_the_results": {"notes": ["G₀W₀ gives no result, since VASP's run in HSE06 ended with no gap, and so would screen the crystal as a metal. The ground state has a gap, so that run settled in another state.", "The remaining notes are on the crystal's structure and ground state.", "The magnetic order is undecided, since the lowest states are too close to rank with confidence.", "The V ions lie on a symmetry axis and, by a rough count from the net moment, may have their d level partly filled, and no run started from a Jahn–Teller distortion that alternates from ion to ion. So r²SCAN+rVV10 could have missed a gap that needs such a distortion, or an order of the orbitals or charges.", "Calculated moments can open a gap as narrow as this crystal's in one that is really a metal, as r²SCAN's do in TaSe₂, though a real gap may also be wider."]}, "run_times": {"this_property": ["Our DFT code, HSE06 single point with band energies (6 atoms, 98 k-points, bands at 5 k-points, spin-polarised): 21 s on 16 vCPUs (AMD EPYC).", "Our DFT code, PBEsol+U single point, 4 runs (6 atoms, 50 k-points, spin-polarised): 6 to 10 s each on 4 vCPUs, summing to 32 s.", "Our DFT code, PBEsol+U search for the lowest filling of the orbitals (6 atoms, 50 k-points, spin-polarised, light settings): 30 s on 4 vCPUs (Intel Xeon 6975P-C).", "Our DFT code, HSE06 single point with band energies (6 atoms, 98 k-points, bands at 5 k-points, spin-polarised): 98 s on 16 vCPUs (AMD EPYC)."]}}